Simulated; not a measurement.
{"material": "amorphous SiO₂/largely crystalline HfO₂ with an oxide layer of 50% Ba and 50% Nb", "family": "dipole layers between amorphous silica and largely crystalline hafnia", "design": {"dopant": "Ba", "codopant": "Nb", "share": 50}, "added_cations_1e14_per_cm2": {"Ba": 3.63, "Nb": 3.63}, "method": "Learned potentials made this structure. NEP89 quenched the two films, and PET-MAD relaxed them, and then, with every mass set to 25 u, melted the middle of the stack at 5000 K, held it at 3200 K for 4.5 ps, cooled it to 1400 K in 9 ps and then to 100 K, and relaxed it. r²SCAN at 500 eV (PAW, Γ point, dipole correction) then relaxed it for up to 12 steps, towards 0.12 eV/Å. Atoms tagged 0 stayed where the potentials put them, and those tagged 2 moved as one body. The undoped stacks' and crystalline oxides' values were calculated beforehand in the DFT code, with the same PAW files. A threshold shift is the vacuum step of a blank, which is the same stack with a layer of HfO₂, less this stack's.", "check_against_measurements": "This method missed its check: for six elements, differences between mean shifts were 0.32 V off, where 0.25 was allowed and predicting no change gives 0.44. That supports a large change's direction, and not its size. The other quantities are unchecked. No measured shift was compared for Ba. No measured shift was compared for Nb.", "limits": "There is no silicon channel, gate metal or fixed charge, and the layer was put at the interface by hand. The potentials have no explicit long-range electrostatics. PET-MAD's energies favour large dipoles more than r²SCAN's do, so it probably exaggerates differences between layers. The slab's free faces can set its gap. The melt's height is fixed by an assumed volume for each oxide, which the added thickness mostly repeats.", "note": "This is one small glass. Its step scatters from glass to glass by 0.6 to 1.2 V, depending on the layer, so only the mean of many is a prediction. A state's shares are as the DFT code divides it among the atoms, and another division would give other shares.", "zero_of_the_shifts": "The blank only adds HfO₂ to HfO₂, which should shift nothing, yet its vacuum step lies 0.26 ± 0.05 V from that of the stack with no layer, for an unknown cause. So the zero of these shifts is unsure by about that much, and those from the blank were mostly more negative than the measured ones.", "threshold_shift_of_all_cells_V": {"mean": -0.804, "standard_error": 0.074, "cells": 128, "mean_from_the_stack_with_no_layer": -0.539}, "r2SCAN": {"vacuum_step_hafnia_less_silica_eV": -0.771, "slab_gap_eV": 3.3, "highest_filled_state_shares": {"O": 0.93, "Si": 0.02, "Hf": 0.01, "Nb": 0.0, "Ba": 0.04}, "lowest_empty_state_shares": {"O": 0.34, "Si": 0.0, "Hf": 0.05, "Nb": 0.6, "Ba": 0.0}, "threshold_shift_V": -0.179, "largest_force_left_eV_per_angstrom": 0.085, "dopants": {"Ba": {"effective_coordination_number": 5.72, "oxygen_bond_angstrom": 2.714, "share_of_its_oxygens_on_Si": 0.33, "share_of_its_oxygens_on_Hf": 0.52}, "Nb": {"effective_coordination_number": 4.49, "oxygen_bond_angstrom": 1.916, "share_of_its_oxygens_on_Si": 0.22, "share_of_its_oxygens_on_Hf": 0.61}}, "Si_O_Si_bridges": 45, "oxygens_on_one_Si": 6, "O_O_bonds": 0}, "structure_from_the_learned_potentials": {"cell_angstrom": [10.5, 10.5, 30.0], "elements": "O O O O Si O O Si O O O Si O O Si O O Si O O O O O O O O O O Si O Si O Si O O Si O Si O O O O Si O Si O O Si O O Si Si Si O O Si O O O O O Si Si O Si Si O Si Si Si O O O O O O O O O O Hf Hf Hf Hf Hf O Hf O O Hf Hf O O O O O O O O Hf O O O Hf Hf O Hf O O Hf Hf O Hf O O Hf O O O O O O Hf O O Hf Hf Hf O O Hf Hf Hf O Hf O O O O O O O O O O O Nb Ba O O Nb O O Nb Ba Ba Ba O O O Nb O O O O O", "tags": "0100001010110000100011001011011001110111011010101010100011111110001101102121212122212111221212222211221212211112222121111221121121112222111112211111111111111111111111", "positions_angstrom": [[1.927, 1.31, 7.776], [7.622, 7.238, 9.706], [3.949, 4.829, 6.005], [0.362, 1.265, 5.655], [1.901, 1.433, 6.143], [4.692, 8.739, 5.521], [8.944, 7.561, 14.046], [2.369, 4.428, 6.135], [0.47, 1.704, 12.938], [0.579, 6.617, 7.579], [1.305, 9.91, 11.776], [7.625, 8.116, 13.34], [9.398, 4.539, 7.356], [5.057, 4.369, 8.206], [8.849, 8.543, 6.201], [2.846, 0.21, 5.629], [3.713, 9.158, 12.224], [0.757, 1.27, 8.893], [10.086, 7.746, 5.48], [2.122, 8.178, 6.0], [8.933, 1.195, 11.37], [8.912, 5.933, 11.476], [7.41, 8.107, 5.568], [7.438, 3.297, 8.581], [5.384, 2.717, 10.199], [5.612, 6.641, 6.815], [4.77, 8.177, 9.946], [6.586, 8.519, 14.482], [5.364, 5.053, 6.775], [9.792, 3.659, 11.775], [1.781, 2.239, 13.775], [6.166, 9.104, 7.639], [8.04, 3.655, 7.104], [3.94, 1.571, 15.862], [0.123, 5.05, 9.677], [8.655, 8.417, 9.354], [9.86, 1.13, 8.088], [2.801, 0.029, 12.092], [3.611, 1.004, 11.098], [0.672, 2.13, 10.239], [2.357, 2.89, 5.582], [7.971, 9.811, 9.856], [7.427, 6.288, 10.996], [6.804, 4.389, 6.294], [10.207, 2.143, 11.58], [1.598, 4.3, 7.591], [8.125, 9.48, 12.5], [5.981, 8.136, 6.331], [6.322, 0.655, 11.553], [1.528, 5.65, 5.38], [5.145, 1.173, 10.538], [9.491, 1.085, 6.501], [6.121, 3.887, 9.369], [8.904, 10.156, 6.049], [3.611, 9.394, 7.827], [0.962, 7.053, 6.062], [3.75, 6.52, 11.91], [2.206, 7.994, 10.343], [10.061, 8.294, 10.224], [1.036, 10.206, 9.305], [6.54, 5.032, 10.454], [7.82, 0.024, 11.316], [3.647, 7.909, 11.102], [8.875, 8.168, 7.775], [4.966, 9.235, 8.718], [0.256, 5.11, 8.094], [6.83, 7.133, 12.243], [10.261, 5.115, 11.258], [3.306, 9.262, 6.227], [0.979, 9.048, 10.372], [5.237, 0.225, 9.267], [8.444, 2.309, 6.281], [2.588, 6.573, 24.558], [2.621, 0.153, 20.973], [2.584, 1.324, 24.561], [1.374, 2.363, 15.358], [6.086, 9.013, 24.616], [0.845, 3.18, 17.829], [4.333, 1.363, 22.606], [6.094, 0.532, 20.903], [9.586, 5.202, 23.086], [4.336, 2.617, 24.19], [0.837, 7.865, 24.188], [8.34, 0.98, 16.865], [7.835, 7.866, 24.188], [9.79, 4.992, 15.79], [4.227, 1.236, 20.378], [0.618, 5.369, 19.103], [7.835, 1.366, 22.605], [0.836, 2.615, 24.189], [2.392, 4.392, 18.975], [2.586, 9.014, 24.62], [7.832, 5.561, 18.804], [0.837, 4.087, 22.8], [0.832, 1.365, 22.604], [2.586, 3.765, 24.618], [9.584, 6.57, 24.558], [7.833, 6.616, 22.603], [0.57, 8.048, 18.687], [6.191, 4.415, 19.186], [6.084, 6.572, 24.558], [9.586, 3.761, 24.611], [6.049, 5.329, 20.968], [2.588, 10.452, 23.091], [0.959, 1.325, 20.451], [6.086, 1.324, 24.561], [6.086, 5.202, 23.087], [3.89, 5.119, 14.668], [9.661, 0.15, 20.894], [7.816, 7.037, 20.386], [2.13, 1.348, 17.146], [7.835, 9.339, 22.8], [6.086, 10.452, 23.09], [9.586, 9.01, 24.611], [6.086, 3.764, 24.615], [7.961, 1.422, 20.544], [4.334, 6.614, 22.601], [9.971, 2.666, 20.451], [9.585, 8.051, 20.742], [3.346, 3.313, 17.452], [5.927, 7.83, 20.372], [4.336, 4.087, 22.801], [4.335, 7.864, 24.188], [7.617, 3.284, 20.042], [2.718, 0.846, 13.5], [7.836, 2.617, 24.189], [9.618, 9.359, 18.993], [9.441, 4.191, 19.331], [4.336, 9.337, 22.801], [2.549, 5.319, 20.911], [0.786, 6.929, 20.428], [4.322, 6.732, 20.582], [9.587, 10.452, 23.088], [0.84, 9.338, 22.802], [2.586, 5.202, 23.088], [7.835, 4.088, 22.799], [8.057, 8.198, 18.742], [9.268, 1.919, 15.344], [4.992, 6.897, 16.619], [3.851, 0.735, 18.324], [6.395, 0.977, 16.552], [9.586, 1.32, 24.561], [0.835, 6.613, 22.604], [2.676, 7.806, 20.296], [5.771, 3.992, 17.034], [9.428, 5.479, 20.947], [10.19, 3.344, 16.237], [7.878, 7.053, 16.414], [2.302, 3.631, 13.226], [2.518, 5.753, 17.22], [2.593, 5.686, 13.243], [4.343, 5.381, 18.968], [8.22, 0.557, 18.811], [5.018, 2.137, 17.229], [2.85, 8.397, 17.817], [0.176, 9.33, 14.458], [4.589, 9.738, 14.904], [2.046, 10.165, 16.192], [0.847, 0.507, 18.624], [5.303, 2.567, 19.213], [4.156, 5.292, 16.512], [2.562, 2.605, 20.066], [1.011, 5.68, 12.089], [8.8, 2.999, 17.597], [2.056, 7.063, 14.208], [9.288, 9.76, 16.795]]}, "structure_after_r2SCAN": {"cell_angstrom": [10.5, 10.5, 30.0], "elements": "O O O O Si O O Si O O O Si O O Si O O Si O O O O O O O O O O Si O Si O Si O O Si O Si O O O O Si O Si O O Si O O Si Si Si O O Si O O O O O Si Si O Si Si O Si Si Si O O O O O O O O O O Hf Hf Hf Hf Hf O Hf O O Hf Hf O O O O O O O O Hf O O O Hf Hf O Hf O O Hf Hf O Hf O O Hf O O O O O O Hf O O Hf Hf Hf O O Hf Hf Hf O Hf O O O O O O O O O O O Nb Ba O O Nb O O Nb Ba Ba Ba O O O Nb O O O O O", "tags": "0100001010110000100011001011011001110111011010101010100011111110001101102121212122212111221212222211221212211112222121111221121121112222111112211111111111111111111111", "positions_angstrom": [[1.927, 1.31, 7.776], [7.634, 7.152, 9.661], [3.949, 4.829, 6.005], [0.362, 1.265, 5.655], [1.901, 1.433, 6.143], [4.692, 8.739, 5.521], [8.832, 7.426, 14.002], [2.369, 4.428, 6.135], [0.403, 1.634, 12.907], [0.579, 6.617, 7.579], [1.295, 9.85, 11.734], [7.517, 8.024, 13.333], [9.398, 4.539, 7.356], [5.057, 4.369, 8.206], [8.849, 8.543, 6.201], [2.846, 0.21, 5.629], [3.691, 9.067, 12.175], [0.757, 1.27, 8.893], [10.086, 7.746, 5.48], [2.122, 8.178, 6.0], [8.919, 1.093, 11.341], [8.891, 5.9, 11.479], [7.41, 8.107, 5.568], [7.438, 3.297, 8.581], [5.35, 2.692, 10.181], [5.612, 6.641, 6.815], [4.76, 8.14, 9.912], [6.465, 8.359, 14.481], [5.364, 5.053, 6.775], [9.696, 3.591, 11.708], [1.726, 2.096, 13.767], [6.166, 9.104, 7.639], [8.04, 3.655, 7.104], [3.728, 1.071, 15.852], [0.115, 5.04, 9.677], [8.633, 8.372, 9.353], [9.86, 1.13, 8.088], [2.791, -0.054, 12.075], [3.595, 0.952, 11.104], [0.67, 2.105, 10.246], [2.357, 2.89, 5.582], [7.901, 9.727, 9.88], [7.41, 6.238, 10.973], [6.804, 4.389, 6.294], [10.16, 2.084, 11.553], [1.598, 4.3, 7.591], [8.025, 9.421, 12.534], [5.981, 8.136, 6.331], [6.3, 0.643, 11.549], [1.528, 5.65, 5.38], [5.122, 1.151, 10.545], [9.491, 1.085, 6.501], [6.106, 3.857, 9.365], [8.904, 10.156, 6.049], [3.611, 9.394, 7.827], [0.962, 7.053, 6.062], [3.718, 6.424, 11.841], [2.187, 7.946, 10.275], [10.042, 8.272, 10.207], [1.018, 10.189, 9.273], [6.516, 4.982, 10.46], [7.768, -0.04, 11.332], [3.621, 7.824, 11.049], [8.875, 8.168, 7.775], [4.966, 9.235, 8.718], [0.256, 5.11, 8.094], [6.758, 7.09, 12.179], [10.224, 5.052, 11.259], [3.306, 9.262, 6.227], [0.97, 9.014, 10.328], [5.23, 0.221, 9.262], [8.444, 2.309, 6.281], [2.37, 6.025, 24.514], [2.412, -0.367, 20.925], [2.366, 0.776, 24.517], [1.256, 2.093, 15.328], [5.868, 8.465, 24.573], [0.609, 2.693, 17.776], [4.115, 0.815, 22.563], [5.877, 0.027, 20.85], [9.368, 4.654, 23.043], [4.118, 2.069, 24.147], [0.619, 7.317, 24.145], [8.134, 0.447, 16.842], [7.617, 7.318, 24.144], [9.5, 4.442, 15.663], [4.017, 0.712, 20.324], [0.413, 4.847, 19.062], [7.617, 0.818, 22.562], [0.618, 2.067, 24.146], [2.199, 3.901, 18.934], [2.369, 8.466, 24.576], [7.646, 5.043, 18.752], [0.62, 3.539, 22.757], [0.614, 0.817, 22.561], [2.368, 3.217, 24.574], [9.367, 6.022, 24.515], [7.615, 6.068, 22.56], [0.281, 7.503, 18.67], [5.996, 3.91, 19.125], [5.866, 6.024, 24.515], [9.368, 3.213, 24.568], [5.84, 4.804, 20.912], [2.37, 9.904, 23.048], [0.746, 0.792, 20.415], [5.868, 0.776, 24.517], [5.868, 4.654, 23.044], [3.831, 4.923, 14.646], [9.438, -0.388, 20.854], [7.578, 6.492, 20.363], [1.921, 0.941, 17.147], [7.618, 8.791, 22.757], [5.868, 9.904, 23.047], [9.369, 8.462, 24.568], [5.869, 3.216, 24.572], [7.756, 0.915, 20.511], [4.116, 6.066, 22.558], [9.742, 2.121, 20.386], [9.342, 7.511, 20.74], [3.144, 2.843, 17.409], [5.711, 7.321, 20.416], [4.118, 3.539, 22.757], [4.118, 7.316, 24.145], [7.408, 2.762, 19.963], [2.667, 0.728, 13.484], [7.618, 2.069, 24.145], [9.346, 8.834, 19.002], [9.237, 3.66, 19.274], [4.118, 8.789, 22.758], [2.357, 4.777, 20.869], [0.545, 6.393, 20.401], [4.105, 6.222, 20.539], [9.37, 9.904, 23.045], [0.622, 8.79, 22.758], [2.368, 4.654, 23.044], [7.618, 3.54, 22.756], [7.789, 7.685, 18.744], [9.193, 1.27, 15.316], [4.819, 6.536, 16.692], [3.631, 0.233, 18.277], [6.199, 0.55, 16.51], [9.368, 0.772, 24.518], [0.617, 6.065, 22.56], [2.441, 7.26, 20.231], [5.558, 3.549, 16.998], [9.226, 4.928, 20.903], [9.967, 2.827, 16.161], [7.791, 6.683, 16.329], [2.26, 3.491, 13.241], [2.334, 5.31, 17.176], [2.604, 5.554, 13.215], [4.142, 4.893, 18.91], [7.987, 0.042, 18.781], [4.804, 1.668, 17.191], [2.473, 7.992, 17.77], [-0.054, 9.329, 14.365], [4.263, 9.18, 14.937], [1.754, 9.819, 16.115], [0.641, -0.014, 18.592], [5.063, 2.086, 19.18], [4.013, 4.929, 16.527], [2.32, 2.079, 19.978], [0.975, 5.563, 12.12], [8.585, 2.461, 17.516], [2.138, 6.956, 14.18], [9.051, 9.212, 16.807]]}, "run_times": ["melt and quench of 2 cells with the learned potential PET-MAD, 64 runs (166 atoms): 2,887 to 5,037 s each on 4 vCPUs (AMD EPYC, Intel Xeon).", "r²SCAN relaxation, 128 runs (166 atoms): 111 to 1,310 s each on 16 vCPUs (AMD EPYC, Intel Xeon).", "HSE06 single point, 4 runs (166 atoms): 377 to 458 s each on 16 vCPUs (AMD EPYC)."]}